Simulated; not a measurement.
{"step": "HI* → H* + I*", "covered_by": "CH2CHCHCH2*, 2 in the cell, or 2.0 a nm²", "face": "Ru(0001)", "about": "Part of a network of reactions for the thermal atomic layer deposition of Ru on itself. The slab was cut from the crystal at rev-vdW-DF2's lattice (a = 2.711, c = 4.276 Å), and is 6.4 Å thick, with its lowest 50% of atoms held. In rev-vdW-DF2's tests of this slab with Cl, CO and an adatom, a finer k-mesh than the energies' moved an energy of adsorption by up to 0.01 eV (0.5%), a wider cell (where the site was the same) by 0.01 eV (0.6%), and more held layers by 0.07 eV (3.3%), where the percentages are of those energies' mean size.", "method": "Plane-wave PAW DFT in our DFT code. rev-vdW-DF2 made the structures and vibrations, from starts that learned potentials proposed, and r²SCAN+rVV10, optB88-vdW and RPBE are single points on those structures. optB88-vdW is close kin to rev-vdW-DF2, so their agreement shows little. RPBE has no dispersion, so it binds large fragments too weakly, to the slab and to each other. A star marks what is adsorbed. Energies are electronic, with no zero-point energy unless they say so. PET-MAD ran with D3 dispersion. The slab is Ru64, with its lowest 32 atoms held, in a cell of 1.02 nm² by 22.5 Å, with a dipole correction. Its k-mesh is 2×2 shifted for structures and 3×3 shifted for energies, which are extrapolated from a Gaussian smearing of 0.2 eV. Each energy had a search for lower electronic states. rev-vdW-DF2's also tested for a magnet, and the other methods have spin only where it found one. In a bond or a structure the slab's atoms are marked (s) and the layer's (l), and z is from the slab's highest atom under the layer alone. Atoms count as bonded within 1.22 times the sum of their covalent radii plus 0.1 Å, and hollows of different stacking aren't told apart. Wavenumbers are with the slab held still, so by the reduced mass the stretch of a bond to one of its atoms is too low, by up to about half where that atom is much the lighter. The layer is held still too, so the stretch of a heavy atom's bond to one of its light atoms can be several times too low. The layer's copies are spectators, and whatever the equation names is added to them. Every structure has that same count, which stay whole on the slab but are arranged anew, and its energy is taken against the layer alone, as its own search arranged it, which needn't be the lowest way. What is added can squeeze the spectators into the rest of a small cell, which can cost more than on a wide face at this coverage. Only a metal atom that is added, bare or in a complex, may bond to spectators, and not if one of its ligands is their like. Any other bond to one counts as another species, and so as another step. Whether such a layer would form, or last at a process's temperature, isn't tested here. Each reactant and product is at its lowest found, in a cell of its own with the whole layer.", "the_layer_alone_in_rev-vdW-DF2": {"copies_by_their_bonds": {"C to 1 Ru (×2); C to 2 Ru; C to 3 Ru": 2}}, "search": "The learned potential PET-MAD began 18 scans and 40 guesses with the bonds half made, tried tops in 112 further arrangements of the spectators, and refined the lowest. DFT tried 3 of its lowest paths, and a lower one may exist. Moves between sites, of the spectators too, are taken to be faster than the step.", "known_errors": ["Against 15 barriers of small molecules on Ru, Rh, Ir and NiAl, derived from measurements (three are those of functionals that match molecular beams, one of them RPBE), the mean absolute error was 0.41 eV (46% of the mean size) in rev-vdW-DF2, 0.50 (55%) in r²SCAN+rVV10, 0.35 (39%) in optB88-vdW and 0.16 (18%) in RPBE. On average rev-vdW-DF2 put the 7 from the gas 0.56 eV (77%) too low, the 5 splittings on the surface 0.29 eV (31%) too low and the 3 recombinations 0.28 eV (22%) too high. In rev-vdW-DF2, 29 differences between them of over 0.2 eV (0.87 on average) were 58% off, and 86% had the right sign. So rev-vdW-DF2 missed our pass mark (0.2 eV and 25%, with differences under 50% off and 85% right in sign). RPBE met it. Trends between faces are barely tested. No measured case had a halogen, a precursor or a large ligand, or was on Mo or a silicide.", "That check is of clean faces. Among spectators only two values were checked, water's binding among O on Ru and CO's barrier to burning among O on Rh (with 0.44 of a layer, against the measured 0.5), and the mean absolute error was 0.18 eV (20% of the mean size) in rev-vdW-DF2, 0.33 (37%) in r²SCAN+rVV10, 0.18 (21%) in optB88-vdW and 0.27 (30%) in RPBE. These are too few for a pass.", "A lower arrangement may exist. A fragment that is no step's reactant has seldom had such a start.", "Of 161 random states and tops on covered faces, a search twice as long from another seed found one lower by over 0.1 eV for 29 (18%), by 1.12 eV at most, and only a higher one for 25. It found one for 1 of the 2 that had none.", "In 14 random cases with no spin in the narrower cells, VASP's r²SCAN+rVV10 gave the saddles' heights over their two ends within 0.008 eV of this program's on average (1.0% of their mean size), and 0.04 eV at worst."], "outcome": "The top is a saddle that was converged on DFT's forces, with a negative curvature along its mode. DFT relaxations from its two sides gave the structures before and after it. Those could stop at 0.05 eV/Å, so either may be a shelf and no true minimum.", "top_above_the_reactants_eV": {"covered": {"rev-vdW-DF2": 0.13, "r²SCAN+rVV10": 0.12, "optB88-vdW": 0.18, "RPBE": 0.3, "range": "0.18 eV, 99% of their mean size (0.06 eV without RPBE)"}}, "top_above_the_free_molecule_eV": {"covered": {"rev-vdW-DF2": -0.58, "r²SCAN+rVV10": -0.69, "optB88-vdW": -0.51, "RPBE": 0.36, "range": "1.05 eV, 196% of their mean size (0.18 eV without RPBE)", "signs": "differ, but only by RPBE's"}}, "top_above_the_products_eV": {"covered": {"rev-vdW-DF2": 2.53, "r²SCAN+rVV10": 2.74, "optB88-vdW": 2.6, "RPBE": 2.64, "range": "0.21 eV, 8% of their mean size (0.21 eV without RPBE)"}}, "reaction_energy_eV": {"covered": {"rev-vdW-DF2": -2.4, "r²SCAN+rVV10": -2.62, "optB88-vdW": -2.42, "RPBE": -2.34, "range": "0.28 eV, 11% of their mean size (0.22 eV without RPBE)", "signs": "agree"}, "clean": {"rev-vdW-DF2": -2.42, "r²SCAN+rVV10": -2.64, "optB88-vdW": -2.32, "RPBE": -2.24}}, "rates": {"about": "By transition-state theory, at kT/h over the highest in free energy of the top and the two sides, with no tunnelling, diffusion or count of equivalent paths. Where two fragments meet, a constant is per site, and is to be multiplied by both coverages. The adsorbate's atoms vibrate harmonically on a rigid slab, with imaginary modes and those under 50 cm⁻¹ raised to that, which understates the entropy of what is loosely bound. They leave out the layer's own vibrations and the entropy of its arrangements.", "°C": [200, 300, 400], "forward": {"rev-vdW-DF2_zero_point_change_to_the_top_eV": -0.04, "rev-vdW-DF2_prefactor_over_the_top_at_300_°C_per_s": "4.8e+12", "log10_rate_constant_per_s": {"rev-vdW-DF2": [11.6, 11.9, 12.0], "r²SCAN+rVV10": [11.8, 12.0, 12.1], "optB88-vdW": [11.1, 11.4, 11.6], "RPBE": [9.9, 10.4, 10.8], "range": [1.9, 1.6, 1.3], "range_without_RPBE": [0.7, 0.6, 0.5]}}, "backward": {"rev-vdW-DF2_zero_point_change_to_the_top_eV": -0.08, "rev-vdW-DF2_prefactor_over_the_top_at_300_°C_per_s": "1.5e+13", "log10_rate_constant_per_s": {"rev-vdW-DF2": [-13.1, -8.4, -5.1], "r²SCAN+rVV10": [-15.3, -10.2, -6.7], "optB88-vdW": [-13.8, -9.0, -5.7], "RPBE": [-14.2, -9.4, -6.0], "range": [2.2, 1.8, 1.6], "range_without_RPBE": [2.2, 1.8, 1.6]}}, "from_the_gas": {"about": "Of an ideal gas that is trapped at every collision, and then either leaves or takes this step, on 15 sites a nm². It assumes a free way to where the path begins, which may be a ready hole in the layer, so the real chance may be orders of magnitude lower.", "collisions_per_site_and_s_at_10_Pa": [7100.0, 6500.0, 6000.0], "log10_chance_per_collision_if_the_way_in_is_free": {"rev-vdW-DF2": [0.0, 0.0, 0.0], "r²SCAN+rVV10": [0.0, 0.0, 0.0], "optB88-vdW": [0.0, 0.0, 0.0], "RPBE": [-6.0, -5.3, -4.8], "range": [6.0, 5.3, 4.8], "range_without_RPBE": [0.0, 0.0, 0.0]}}}, "in_rev-vdW-DF2": {"apart": {"HI*": "I to 3 Ru", "H*": "H to 3 Ru", "I*": "I to 3 Ru"}, "along_the_path": {"before": {"eV_against_the_top_on_the_structures_mesh": -0.15, "parting_I1–H2_Å": 1.78, "bonded": "I to 3 Ru"}, "top": {"eV_against_the_top_on_the_structures_mesh": 0.0, "parting_I1–H2_Å": 1.83, "bonded": "I to 3 Ru"}, "after": {"eV_against_the_top_on_the_structures_mesh": -2.14, "parting_I1–H2_Å": 3.06, "bonded": "I to 3 Ru; H to 3 Ru"}}, "at_the_top": {"bonds_to_the_slab_Å": {"I1–Ru(s)": [2.65, 2.72, 3.0]}, "own_bonds_Å": {"I1–H2": 1.83}, "bader_charge_e": -0.05, "bader_charges_e": {"I1": 0.1, "H2": -0.15}, "work_function_eV": {"the_layer_alone": 3.98, "with_it": 3.84}, "wavenumbers_cm-1": "639i 54 74 120 338 1063", "to_the_nearest_spectators_Å": ["H2–H(l) 1.84", "I1–C(l) 4.10"], "structure_Å": "I1 0.00 0.00 2.22; H2 -1.55 0.95 2.45; Ru(s) -1.05 -1.05 -0.06; Ru(s) 1.67 -1.06 -0.04; Ru(s) 0.32 1.31 -0.07; H(l) -3.24 1.67 2.24; C(l) -3.91 -1.23 2.16"}}, "notes": ["The clean face's top is no saddle."], "doubts": ["The barrier to getting through the layer from the gas has no estimate here, and may be what limits this step.", "Some of these results are doubtful; see the notes after them."], "notes_on_the_results": {"doubts": ["In rev-vdW-DF2 2 of 3 starts of HI* on the clean face didn't stay as they were. The lowest of those became H* + I*, 2.30 eV below the given state, which may be short-lived."]}, "run_times": ["a search for a fragment's layers with the learned potential PET-MAD (124 atoms): 1,649 s on 16 vCPUs (AMD EPYC).", "anneals by molecular dynamics, and relaxations with a learned potential, and not DFT (84 atoms): 85 s on one shared H100.", "relaxations with a learned potential, and not DFT (84 atoms): 1 s on one shared H100.", "rev-vdW-DF2 relaxation of a slab in our DFT code, 4 runs (84 atoms): 66 to 121 s each on 16 vCPUs (AMD EPYC).", "rev-vdW-DF2 single point on a slab in our DFT code, with a search for lower electronic states, 4 runs (84 to 86 atoms): 41 to 842 s each on 16 vCPUs (AMD EPYC, Intel Xeon).", "a search for a fragment's poses with the learned potential PET-MAD (66 atoms): 152 s on 16 vCPUs (AMD EPYC).", "a search for a step's saddles with the learned potential PET-MAD, 2 runs (66 to 86 atoms): 590 to 1,459 s each on 16 vCPUs (AMD EPYC).", "a search for a fragment's poses among spectators with the learned potential PET-MAD (86 atoms): 309 s on 16 vCPUs (AMD EPYC).", "rev-vdW-DF2 search for a saddle and its ends in our DFT code, with the learned potential PET-MAD choosing the steps (86 atoms): 1,145 s on 16 vCPUs (AMD EPYC).", "r²SCAN+rVV10 single point on a slab in our DFT code, with a search for lower electronic states, 2 runs (84 to 86 atoms): 133 to 284 s each on 16 vCPUs (Intel Xeon).", "optB88-vdW single point on a slab in our DFT code, with a search for lower electronic states, 2 runs (84 to 86 atoms): 76 to 159 s each on 16 vCPUs (AMD EPYC, Intel Xeon).", "RPBE single point on a slab in our DFT code, with a search for lower electronic states, 2 runs (84 to 86 atoms): 36 to 71 s each on 16 vCPUs (AMD EPYC, Intel Xeon).", "rev-vdW-DF2 force constants of an adsorbate by finite differences in our DFT code (86 atoms): 213 s on 16 vCPUs (Intel Xeon)."]}